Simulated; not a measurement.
{"series": "dissociative adsorption, as the crystal changes (reaction: SiH₂I₂(g) → SiH₂I* + I*; face: (111)-2×2 with adatoms; cover of the other sites: none; site: an adatom and the nearest rest atom)", "what_changes": "the crystal", "about": "These values are gathered from the members' own records, and the series may have further members that aren't given here. A pair of members is compared in the methods that have both. The methods disagree on it if two put it in opposite orders, each by more than any stated margin, and it's otherwise too close to tell if one is within that margin. Signs are counted likewise. A percentage is null where the mean size is within the margin. Agreement between methods doesn't show that they're right.", "quantities": [{"quantity": "the barrier from the lowest earlier minimum on the surface to the saddle, in eV", "methods_and_checks": ["Plane-wave PAW DFT on slabs in the DFT code, with no zero-point terms. A learned potential proposed the structures, r²SCAN+rVV10 converged them, and any other method is a single point on those. This sort of step missed our check against measurements. Against 3 measured activation energies of hydrides' and HCl's sticking on Si(001) and Ge(001), with zero-point terms added and the lowest of our mechanisms for each, r²SCAN+rVV10 was off by 0.33 eV on average (98% of their mean size), and too low in each. On the same structures the error was 0.26 eV (77%) in HSE06-D3(BJ), 0.21 eV (62%) in rev-vdW-DF2, 0.19 eV (57%) in RPBE. An apparent activation energy of sticking is only a rough measure of the saddle's energy from the gas. RPBE has no dispersion term, so can put a state that dispersion binds, as it does a large adsorbed molecule, far too high. The methods' agreement is therefore also counted without it."], "members": [{"member": "Ge, at an adatom and the nearest rest atom (bare Ge and bare Ge)", "r²SCAN+rVV10": 0.18, "HSE06-D3(BJ)": 0.18, "rev-vdW-DF2": 0.2, "RPBE": 0.15}, {"member": "Si, at an adatom and the nearest rest atom (bare Si and bare Si)", "r²SCAN+rVV10": 0.26, "HSE06-D3(BJ)": 0.32, "rev-vdW-DF2": 0.28, "RPBE": 0.15}], "agreement": {"margin": 0.03, "all methods but RPBE": {"on_each_member's_sign": {"agree": 2, "disagree": 0}, "on_each_pair's_order": {"agree": 1, "disagree": 0}}, "all methods": {"on_each_member's_sign": {"agree": 2, "disagree": 0}, "on_each_pair's_order": {"agree": 0, "disagree": 0, "too_close_to_tell": 1}}, "HSE06-D3(BJ) against r²SCAN+rVV10": {"on_each_member's_sign": {"agree": 2, "disagree": 0}, "on_each_pair's_order": {"agree": 1, "disagree": 0}, "mean_difference": 0.03, "mean_absolute_difference_as_percent_of_the_mean_size": 13.6, "mean_absolute_difference_in_changes_between_members_as_percent_of_their_mean_size": 75.0}, "rev-vdW-DF2 against r²SCAN+rVV10": {"on_each_member's_sign": {"agree": 2, "disagree": 0}, "on_each_pair's_order": {"agree": 1, "disagree": 0}, "mean_difference": 0.02, "mean_absolute_difference_as_percent_of_the_mean_size": 9.1, "mean_absolute_difference_in_changes_between_members_as_percent_of_their_mean_size": 0.0}, "RPBE against r²SCAN+rVV10": {"on_each_member's_sign": {"agree": 2, "disagree": 0}, "on_each_pair's_order": {"agree": 0, "disagree": 0, "too_close_to_tell": 1}, "mean_difference": -0.07, "mean_absolute_difference_as_percent_of_the_mean_size": 31.8, "mean_absolute_difference_in_changes_between_members_as_percent_of_their_mean_size": 100.0}}}, {"quantity": "the largest rise on the whole way from the reactants to the products, any desorption included, in eV", "methods_and_checks": ["Plane-wave PAW DFT on slabs in the DFT code, with no zero-point terms. A learned potential proposed the structures, r²SCAN+rVV10 converged them, and any other method is a single point on those. This sort of step missed our check against measurements. Against 3 measured activation energies of hydrides' and HCl's sticking on Si(001) and Ge(001), with zero-point terms added and the lowest of our mechanisms for each, r²SCAN+rVV10 was off by 0.33 eV on average (98% of their mean size), and too low in each. On the same structures the error was 0.26 eV (77%) in HSE06-D3(BJ), 0.21 eV (62%) in rev-vdW-DF2, 0.19 eV (57%) in RPBE. An apparent activation energy of sticking is only a rough measure of the saddle's energy from the gas. RPBE has no dispersion term, so can put a state that dispersion binds, as it does a large adsorbed molecule, far too high. The methods' agreement is therefore also counted without it."], "members": [{"member": "Ge, at an adatom and the nearest rest atom (bare Ge and bare Ge)", "r²SCAN+rVV10": 0.18, "HSE06-D3(BJ)": 0.18, "rev-vdW-DF2": 0.2, "RPBE": 0.35}, {"member": "Si, at an adatom and the nearest rest atom (bare Si and bare Si)", "r²SCAN+rVV10": 0.26, "HSE06-D3(BJ)": 0.32, "rev-vdW-DF2": 0.28, "RPBE": 0.3}], "agreement": {"margin": 0.03, "all methods but RPBE": {"on_each_member's_sign": {"agree": 2, "disagree": 0}, "on_each_pair's_order": {"agree": 1, "disagree": 0}}, "all methods": {"on_each_member's_sign": {"agree": 2, "disagree": 0}, "on_each_pair's_order": {"agree": 0, "disagree": 1}}, "HSE06-D3(BJ) against r²SCAN+rVV10": {"on_each_member's_sign": {"agree": 2, "disagree": 0}, "on_each_pair's_order": {"agree": 1, "disagree": 0}, "mean_difference": 0.03, "mean_absolute_difference_as_percent_of_the_mean_size": 13.6, "mean_absolute_difference_in_changes_between_members_as_percent_of_their_mean_size": 75.0}, "rev-vdW-DF2 against r²SCAN+rVV10": {"on_each_member's_sign": {"agree": 2, "disagree": 0}, "on_each_pair's_order": {"agree": 1, "disagree": 0}, "mean_difference": 0.02, "mean_absolute_difference_as_percent_of_the_mean_size": 9.1, "mean_absolute_difference_in_changes_between_members_as_percent_of_their_mean_size": 0.0}, "RPBE against r²SCAN+rVV10": {"on_each_member's_sign": {"agree": 2, "disagree": 0}, "on_each_pair's_order": {"agree": 0, "disagree": 1}, "mean_difference": 0.105, "mean_absolute_difference_as_percent_of_the_mean_size": 47.7, "mean_absolute_difference_in_changes_between_members_as_percent_of_their_mean_size": 162.5}}}, {"quantity": "the saddle's energy from the gas, in eV", "methods_and_checks": ["Plane-wave PAW DFT on slabs in the DFT code, with no zero-point terms. A learned potential proposed the structures, r²SCAN+rVV10 converged them, and any other method is a single point on those. This sort of step missed our check against measurements. Against 3 measured activation energies of hydrides' and HCl's sticking on Si(001) and Ge(001), with zero-point terms added and the lowest of our mechanisms for each, r²SCAN+rVV10 was off by 0.33 eV on average (98% of their mean size), and too low in each. On the same structures the error was 0.26 eV (77%) in HSE06-D3(BJ), 0.21 eV (62%) in rev-vdW-DF2, 0.19 eV (57%) in RPBE. An apparent activation energy of sticking is only a rough measure of the saddle's energy from the gas. RPBE has no dispersion term, so can put a state that dispersion binds, as it does a large adsorbed molecule, far too high. The methods' agreement is therefore also counted without it."], "members": [{"member": "Ge, at an adatom and the nearest rest atom (bare Ge and bare Ge)", "r²SCAN+rVV10": -0.37, "HSE06-D3(BJ)": -0.64, "rev-vdW-DF2": -0.32, "RPBE": 0.35}, {"member": "Si, at an adatom and the nearest rest atom (bare Si and bare Si)", "r²SCAN+rVV10": -0.35, "HSE06-D3(BJ)": -0.6, "rev-vdW-DF2": -0.34, "RPBE": 0.3}], "agreement": {"margin": 0.03, "all methods but RPBE": {"on_each_member's_sign": {"agree": 2, "disagree": 0}, "on_each_pair's_order": {"agree": 0, "disagree": 0, "too_close_to_tell": 1}}, "all methods": {"on_each_member's_sign": {"agree": 0, "disagree": 2}, "on_each_pair's_order": {"agree": 0, "disagree": 1}}, "HSE06-D3(BJ) against r²SCAN+rVV10": {"on_each_member's_sign": {"agree": 2, "disagree": 0}, "on_each_pair's_order": {"agree": 0, "disagree": 0, "too_close_to_tell": 1}, "mean_difference": -0.26, "mean_absolute_difference_as_percent_of_the_mean_size": 72.2, "mean_absolute_difference_in_changes_between_members_as_percent_of_their_mean_size": null}, "rev-vdW-DF2 against r²SCAN+rVV10": {"on_each_member's_sign": {"agree": 2, "disagree": 0}, "on_each_pair's_order": {"agree": 0, "disagree": 0, "too_close_to_tell": 1}, "mean_difference": 0.03, "mean_absolute_difference_as_percent_of_the_mean_size": 8.3, "mean_absolute_difference_in_changes_between_members_as_percent_of_their_mean_size": null}, "RPBE against r²SCAN+rVV10": {"on_each_member's_sign": {"agree": 0, "disagree": 2}, "on_each_pair's_order": {"agree": 0, "disagree": 0, "too_close_to_tell": 1}, "mean_difference": 0.685, "mean_absolute_difference_as_percent_of_the_mean_size": 190.3, "mean_absolute_difference_in_changes_between_members_as_percent_of_their_mean_size": null}}}, {"quantity": "the adsorption energy, in eV", "methods_and_checks": ["Plane-wave PAW DFT on slabs in the DFT code, with no zero-point terms. A learned potential proposed the structures, r²SCAN+rVV10 converged them, and any other method is a single point on those. This sort of step missed our check against measurements. Against 3 measured activation energies of hydrides' and HCl's sticking on Si(001) and Ge(001), with zero-point terms added and the lowest of our mechanisms for each, r²SCAN+rVV10 was off by 0.33 eV on average (98% of their mean size), and too low in each. On the same structures the error was 0.26 eV (77%) in HSE06-D3(BJ), 0.21 eV (62%) in rev-vdW-DF2, 0.19 eV (57%) in RPBE. An apparent activation energy of sticking is only a rough measure of the saddle's energy from the gas. RPBE has no dispersion term, so can put a state that dispersion binds, as it does a large adsorbed molecule, far too high. The methods' agreement is therefore also counted without it."], "members": [{"member": "Ge, at an adatom and the nearest rest atom (bare Ge and bare Ge)", "r²SCAN+rVV10": -0.55, "HSE06-D3(BJ)": -0.82, "rev-vdW-DF2": -0.52, "RPBE": 0.2}, {"member": "Si, at an adatom and the nearest rest atom (bare Si and bare Si)", "r²SCAN+rVV10": -0.61, "HSE06-D3(BJ)": -0.92, "rev-vdW-DF2": -0.62, "RPBE": 0.16}], "agreement": {"margin": 0.03, "all methods but RPBE": {"on_each_member's_sign": {"agree": 2, "disagree": 0}, "on_each_pair's_order": {"agree": 1, "disagree": 0}}, "all methods": {"on_each_member's_sign": {"agree": 0, "disagree": 2}, "on_each_pair's_order": {"agree": 1, "disagree": 0}}, "HSE06-D3(BJ) against r²SCAN+rVV10": {"on_each_member's_sign": {"agree": 2, "disagree": 0}, "on_each_pair's_order": {"agree": 1, "disagree": 0}, "mean_difference": -0.29, "mean_absolute_difference_as_percent_of_the_mean_size": 50.0, "mean_absolute_difference_in_changes_between_members_as_percent_of_their_mean_size": 66.7}, "rev-vdW-DF2 against r²SCAN+rVV10": {"on_each_member's_sign": {"agree": 2, "disagree": 0}, "on_each_pair's_order": {"agree": 1, "disagree": 0}, "mean_difference": 0.01, "mean_absolute_difference_as_percent_of_the_mean_size": 3.4, "mean_absolute_difference_in_changes_between_members_as_percent_of_their_mean_size": 66.7}, "RPBE against r²SCAN+rVV10": {"on_each_member's_sign": {"agree": 0, "disagree": 2}, "on_each_pair's_order": {"agree": 1, "disagree": 0}, "mean_difference": 0.76, "mean_absolute_difference_as_percent_of_the_mean_size": 131.0, "mean_absolute_difference_in_changes_between_members_as_percent_of_their_mean_size": 33.3}}}, {"quantity": "the reaction energy, in eV", "methods_and_checks": ["Plane-wave PAW DFT on slabs in the DFT code, with no zero-point terms. A learned potential proposed the structures, r²SCAN+rVV10 converged them, and any other method is a single point on those. This sort of step missed our check against measurements. Against 3 measured activation energies of hydrides' and HCl's sticking on Si(001) and Ge(001), with zero-point terms added and the lowest of our mechanisms for each, r²SCAN+rVV10 was off by 0.33 eV on average (98% of their mean size), and too low in each. On the same structures the error was 0.26 eV (77%) in HSE06-D3(BJ), 0.21 eV (62%) in rev-vdW-DF2, 0.19 eV (57%) in RPBE. An apparent activation energy of sticking is only a rough measure of the saddle's energy from the gas. RPBE has no dispersion term, so can put a state that dispersion binds, as it does a large adsorbed molecule, far too high. The methods' agreement is therefore also counted without it."], "members": [{"member": "Ge, at an adatom and the nearest rest atom (bare Ge and bare Ge)", "r²SCAN+rVV10": -1.61, "HSE06-D3(BJ)": -1.97, "rev-vdW-DF2": -1.35, "RPBE": -0.7}, {"member": "Si, at an adatom and the nearest rest atom (bare Si and bare Si)", "r²SCAN+rVV10": -2.44, "HSE06-D3(BJ)": -2.85, "rev-vdW-DF2": -2.27, "RPBE": -1.52}], "agreement": {"margin": 0.03, "all methods but RPBE": {"on_each_member's_sign": {"agree": 2, "disagree": 0}, "on_each_pair's_order": {"agree": 1, "disagree": 0}}, "all methods": {"on_each_member's_sign": {"agree": 2, "disagree": 0}, "on_each_pair's_order": {"agree": 1, "disagree": 0}}, "HSE06-D3(BJ) against r²SCAN+rVV10": {"on_each_member's_sign": {"agree": 2, "disagree": 0}, "on_each_pair's_order": {"agree": 1, "disagree": 0}, "mean_difference": -0.385, "mean_absolute_difference_as_percent_of_the_mean_size": 19.0, "mean_absolute_difference_in_changes_between_members_as_percent_of_their_mean_size": 6.0}, "rev-vdW-DF2 against r²SCAN+rVV10": {"on_each_member's_sign": {"agree": 2, "disagree": 0}, "on_each_pair's_order": {"agree": 1, "disagree": 0}, "mean_difference": 0.215, "mean_absolute_difference_as_percent_of_the_mean_size": 10.6, "mean_absolute_difference_in_changes_between_members_as_percent_of_their_mean_size": 10.8}, "RPBE against r²SCAN+rVV10": {"on_each_member's_sign": {"agree": 2, "disagree": 0}, "on_each_pair's_order": {"agree": 1, "disagree": 0}, "mean_difference": 0.915, "mean_absolute_difference_as_percent_of_the_mean_size": 45.2, "mean_absolute_difference_in_changes_between_members_as_percent_of_their_mean_size": 1.2}}}]}